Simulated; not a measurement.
{"formula": "Ti2WAl", "space_group": "Fm-3m", "property": "relaxed structure and formation energy", "method": {"name": "r²SCAN", "program": "dft", "known_error": "On alloys and other crystals with few anions or none in our tests, it missed measured formation enthalpies by 0.05 eV per atom and volumes by 1.5% on average. Its competing phases and elements may have used any of our builds. Put on one zero, their energies agreed within 0.13 meV per atom in nine of ten, but about one magnetic run in fifty ended in another state."}, "notes": ["A learned potential took the relaxation's first steps, and DFT finished it. No distortion of lower symmetry was looked for, except any that an order of spins or orbitals brings, so the crystal may be unstable against one.", "The values with spin–orbit coupling rest on a further run, with no atom moved. All the others leave it out.", "The hull is built from a list of measured and predicted phases of these elements, in the same method. Most of those were relaxed by a learned potential and then loosely by DFT, which in a few left the potential's cell as it was.", "In our tests the cohesive energies of 22 transition metals missed by 0.4 eV per atom on average, and a compound carries its elements' errors in proportion.", "The states at the Fermi level are averaged over about 0.1 eV.", "The formation energy is relative to ω-Ti (lower in r²SCAN than its usual form), bcc W and fcc Al.", "The relaxed crystal is itself among the listed phases, one from the Materials Project."], "caution": "Some of these results are doubtful; see the notes after them.", "structure": {"cell": {"a": 6.337}, "sites": [["Ti", "8c", 0.25, 0.25, 0.25], ["W", "4a", 0, 0, 0], ["Al", "4b", 0.5, 0.5, 0.5]], "relaxed_in": "r²SCAN", "before_relaxation": {"source": "a calculated one from the Materials Project", "space_group": "Fm-3m", "cell": {"a": 6.341}, "sites": [["Ti", "8c", 0.25, 0.25, 0.25], ["W", "4a", 0, 0, 0], ["Al", "4b", 0.5, 0.5, 0.5]]}}, "values": {"formation_energy_eV_per_atom": -0.273, "energy_above_hull_meV_per_atom": 21, "cohesive_energy_eV_per_atom": 5.5, "band_gap_eV": 0.0, "states_at_fermi_level_per_eV_per_atom": 0.73, "unenhanced_sommerfeld_coefficient_mJ_per_K2_per_mol_of_atoms": 1.72, "density_g_per_cm3": 8.0, "volume_Å3_per_atom": 15.91, "magnetic_order": "none", "formation_energy_with_spin_orbit_eV_per_atom": -0.264, "band_gap_with_spin_orbit_eV": 0.0, "states_at_fermi_level_with_spin_orbit_per_eV_per_atom": 0.52, "dimensions_of_bonding": 3, "is_polar": false, "nearest_neighbours_Å": {"Ti–Al": 2.74, "Ti–W": 2.74}, "neighbours": {"Ti": "4 Al at 2.74 Å, 4 W at 2.74 Å and 6 Ti at 3.17 Å", "W": "8 Ti at 2.74 Å and 6 Al at 3.17 Å", "Al": "8 Ti at 2.74 Å and 6 W at 3.17 Å"}, "lowest_mixture_of_other_formulas": [{"formula": "Ti3Al", "space_group": "P6_3/mmc", "share_of_atoms": 0.375, "formation_energy_eV_per_atom": -0.296, "structure_is_from": "the Materials Project"}, {"formula": "TiAl", "space_group": "P4/mmm", "share_of_atoms": 0.312, "formation_energy_eV_per_atom": -0.444, "structure_is_from": "the Materials Project"}, {"formula": "TiW4", "space_group": "R-3m", "share_of_atoms": 0.312, "formation_energy_eV_per_atom": -0.085, "structure_is_from": "our own calculations"}], "energy_above_that_mixture_meV_per_atom": 4}, "notes_on_the_results": {"notes": ["The crystal lies 21 meV per atom above another structure of this formula, one from OQMD in space group P4/mmm. That structure has a formation energy of −0.294 eV per atom and 16.1 Å³ per atom, and is listed with 4 atoms in its primitive cell. On its own mesh of k-points, that structure's gap is zero in r²SCAN.", "No lower state came from starting with parallel or opposed spins.", "Spin–orbit coupling's change in the states at the Fermi level is so large that it may come from a sharp peak in the density of states, and is then unreliable."]}, "run_times": {"relaxation_and_ground_state": ["The learned potential PET-MAD, first guess at the structure, which DFT may not use (4 atoms): 12 s on 4 vCPUs (AMD EPYC).", "r²SCAN single point, 10 runs: from 4 s (4 atoms, 8×8×8 k-mesh, light settings) to 13 s (8 atoms, 256 k-points, spin-polarised, light settings) on 4 vCPUs (AMD EPYC), summing to 81 s.", "r²SCAN relaxation, 2 runs (4 atoms, 4 steps): 7 s (9×9×9 k-mesh) and 12 s (15×15×15 k-mesh) on 4 vCPUs (AMD EPYC).", "r²SCAN single point with band energies (4 atoms, 9×9×9 k-mesh, bands at 132 k-points): 6 s on 4 vCPUs (AMD EPYC).", "r²SCAN single point with density of states (4 atoms, 13×13×13 k-mesh): 8 s on 4 vCPUs (AMD EPYC).", "r²SCAN+SOC single point with density of states (4 atoms, 13×13×13 k-mesh): 8 s on 16 vCPUs (AMD EPYC).", "Together these used 11 vCPU-minutes."]}}